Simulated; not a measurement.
{"formula": "NiPd2Ga8", "space_group": "C2/m", "property": "electric field gradients and quadrupole couplings", "method": {"name": "r²SCAN", "program": "our DFT code", "known_error": "In our tests on 74 crystals, 83 quadrupole couplings of various elements lay typically 10% from the measured ones, and within 25% four times in five, though small ones can be far off."}, "notes": ["The gradients are for atoms at rest. Vzz is the tensor's principal value of largest size. A coupling is the size of eQVzz/h, for the isotope's tabulated quadrupole moment Q (Stone, IAEA, INDC(NDS)-0833, 2021). A site's number counts its element's sites in the structure's order.", "The gradient at Pd is what is left of large parts that cancel. In our repeats of gradients over 0.3 × 10²¹ V/m² that passed our other checks, our DFT code's and VASP's sizes differed by over a quarter at 3 of 36 sites of Pd and 12 of 55 of Pt.", "The gradient at Ni is less sure than the known error says. In our repeats of gradients over 0.3 × 10²¹ V/m² that passed our other checks, our DFT code's and VASP's sizes differed by over a quarter at 17 of 48 sites of Ni and 12 of 44 of Ir, against 4% of all others."], "caution": "Some of these results are doubtful; see the notes after them.", "structure": {"cell": {"a": 17.111, "b": 3.945, "c": 5.459, "beta": 107.93}, "sites": [["Ni", "2a", 0, 0, 0], ["Pd", "4i", 0.333, 0, 0.317], ["Ga", "4i", 0.1024, 0, 0.4003], ["Ga", "4i", 0.1417, 0, 0.9639], ["Ga", "4i", 0.2776, 0, 0.7206], ["Ga", "4i", 0.48, 0, 0.2396]], "relaxed_in": "r²SCAN", "starting_structure": "a calculated one from the Alexandria database"}, "values": {"sites": {"Ni": {"Vzz_1e21_V_per_m2": 1.6, "asymmetry": 0.82, "isotope": "61Ni", "quadrupole_coupling_size_MHz": 6.25, "highest_NQR_line_MHz": 3.46}, "Pd": {"Vzz_1e21_V_per_m2": 1.68, "asymmetry": 0.79, "isotope": "105Pd", "quadrupole_coupling_size_MHz": 26.9, "highest_NQR_line_MHz": 7.35}, "Ga1": {"Vzz_1e21_V_per_m2": 9.37, "asymmetry": 0.81, "Vzz_axis": "at 88° to its shortest bond (to Ni)", "isotope": "69Ga", "quadrupole_coupling_size_MHz": 38.7, "highest_NQR_line_MHz": 21.4}, "Ga2": {"Vzz_1e21_V_per_m2": 4.43, "asymmetry": 0.11, "Vzz_axis": "at 62° to its shortest bond (to Ni)", "isotope": "69Ga", "quadrupole_coupling_size_MHz": 18.3, "highest_NQR_line_MHz": 9.17}, "Ga3": {"Vzz_1e21_V_per_m2": 3.75, "asymmetry": 0.63, "Vzz_axis": "at 71° to its shortest bond (to Pd)", "isotope": "69Ga", "quadrupole_coupling_size_MHz": 15.5, "highest_NQR_line_MHz": 8.25}, "Ga4": {"Vzz_1e21_V_per_m2": 7.62, "asymmetry": 0.35, "Vzz_axis": "at 84° to its shortest bond (to Ni)", "isotope": "69Ga", "quadrupole_coupling_size_MHz": 31.5, "highest_NQR_line_MHz": 16.1}}}, "ground_state": {"method": "r²SCAN", "program": "our DFT code", "energy_above_hull_meV_per_atom": 78, "magnetic_order": "none"}, "notes_on_the_results": {"notes": ["By Löwdin's projections, Ga1's p orbital along the axis of Vzz holds 0.53 electrons, and the two across it 0.72 each on average; Ga2's p orbital along the axis of Vzz holds 0.66 electrons, and the two across it 0.73 each on average; Ga4's p orbital along the axis of Vzz holds 0.58 electrons, and the two across it 0.73 each on average. These counts move charge from anions to cations, so they compare only between sites with like neighbours, and to about 0.03 electron. In our tests an imbalance of under 0.2 electron followed the gradient poorly.", "At Ni and Pd, a coarser mesh of k-points may change the gradient by up to a quarter, or by 0.04 × 10²¹ V/m² where it is small.", "Where the asymmetry is near 1, Vzz's sign and axis say little."]}, "run_times": {"this_property": ["Our DFT code, r²SCAN single point with electric field gradients, 2 runs (11 atoms): 11 s (560 k-points) and 21 s (1,024 k-points) on 16 vCPUs.", "Our DFT code, r²SCAN single point (11 atoms, 560 k-points): 22 s on 16 vCPUs (AMD EPYC).", "Together these used 14 vCPU-minutes."]}}